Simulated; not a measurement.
{"formula": "Sr2GaSbAs", "space_group": "P2_1/m", "property": "relaxed structure and formation energy", "method": {"name": "r²SCAN+rVV10", "program": "dft"}, "notes": ["A learned potential took the relaxation's first steps, and DFT finished it. No distortion of lower symmetry was looked for, except any that an order of spins or orbitals brings, so the crystal may be unstable against one.", "The values with spin–orbit coupling rest on a further run, with no atom moved. All the others leave it out.", "The hull is built from a list of measured and predicted phases of these elements, in the same method. Most of those were relaxed by a learned potential and then loosely by DFT, which in a few left the potential's cell as it was.", "The states at the Fermi level are averaged over about 0.1 eV.", "A label such as Sr1 counts that element's sites, in the structure's order.", "Our list of phases has no other structure of this formula, so none was compared."], "structure": {"cell": {"a": 7.442, "b": 4.428, "c": 9.806, "beta": 107.13}, "sites": [["Sr", "2e", 0.2118, 0.25, 0.4032], ["Sr", "2e", 0.2407, 0.25, 0.9842], ["Ga", "2e", 0.5047, 0.25, 0.7721], ["Sb", "2e", 0.7061, 0.25, 0.3098], ["As", "2e", 0.8353, 0.25, 0.814]], "relaxed_in": "r²SCAN+rVV10", "before_relaxation": {"source": "a calculated one from the Alexandria database", "space_group": "P2_1/m", "cell": {"a": 7.474, "b": 4.589, "c": 9.74, "beta": 106.76}, "sites": [["Sr", "2e", 0.2097, 0.25, 0.4028], ["Sr", "2e", 0.2447, 0.25, 0.9879], ["Ga", "2e", 0.5031, 0.25, 0.7576], ["Sb", "2e", 0.6989, 0.25, 0.3021], ["As", "2e", 0.8383, 0.25, 0.8148]]}}, "values": {"formation_energy_eV_per_atom": -0.958, "energy_above_hull_meV_per_atom": 120, "cohesive_energy_eV_per_atom": 3.51, "band_gap_eV": 0.0, "states_at_fermi_level_per_eV_per_atom": 0.42, "unenhanced_sommerfeld_coefficient_mJ_per_K2_per_mol_of_atoms": 1.0, "density_g_per_cm3": 4.75, "volume_Å3_per_atom": 30.88, "magnetic_order": "none", "formation_energy_with_spin_orbit_eV_per_atom": -0.959, "band_gap_with_spin_orbit_eV": 0.0, "states_at_fermi_level_with_spin_orbit_per_eV_per_atom": 0.43, "dimensions_of_bonding": 3, "is_polar": false, "nearest_neighbours_Å": {"Ga–As": 2.37, "Ga–Sb": 2.7, "Sr–As": 2.99}, "neighbours": {"Sr1": "2 As at 3.02 Å (94° apart) and 3 Sb (2 at 3.49 and 1 at 3.60 Å) [1 more Sb at 4.04 Å]", "Sr2": "3 As (1 at 2.99 and 2 at 3.13 Å), 3 Ga (1 at 3.25 and 2 at 3.40 Å) and 2 Sb at 3.75 Å [1 more Sb at 3.96 Å]", "Ga": "1 As at 2.37 Å and 2 Sb at 2.70 Å", "Sb": "2 Ga at 2.70 Å (110° apart) and 5 Sr (2 at 3.49, 1 at 3.60 and 2 at 3.75 Å) [2 more Sr at 3.96 to 4.04 Å]", "As": "1 Ga at 2.37 Å and 5 Sr (1 at 2.99, 2 at 3.02 and 2 at 3.13 Å) [AsGaSr₅ octahedron, angles 75 to 106°]"}, "lowest_mixture_of_other_formulas": [{"formula": "Sr3GaSb3", "space_group": "P2_1/c", "share_of_atoms": 0.467, "formation_energy_eV_per_atom": -1.065, "structure_is_from": "the Materials Project"}, {"formula": "Sr3GaAs3", "space_group": "Pnma", "share_of_atoms": 0.408, "formation_energy_eV_per_atom": -1.228, "structure_is_from": "the Materials Project"}, {"formula": "SrGa4", "space_group": "I4/mmm", "share_of_atoms": 0.062, "formation_energy_eV_per_atom": -0.492, "structure_is_from": "the Materials Project"}, {"formula": "SrGa2As2", "space_group": "P2/m", "share_of_atoms": 0.062, "formation_energy_eV_per_atom": -0.79, "structure_is_from": "the Materials Project"}], "energy_above_that_mixture_meV_per_atom": 120}, "notes_on_the_results": {"notes": ["Through its 2 As, Sr1 shares an edge with 1 Sr, and corners with 6 Sr (Sr–As–Sr 94 to 164°). Through its 3 As, Sr2 shares edges with 3 Sr, and corners with 6 Sr (Sr–As–Sr 90 to 164°). That count leaves out Ga and Sb.", "The formation energy is relative to fcc Sr (ferromagnetic in r²SCAN+rVV10, unlike the real metal; the moments lower that metal by about 8 meV per Sr atom), α-Ga, rhombohedral Sb and grey As.", "No moments survive from a start with parallel spins."], "on_the_method": {"known_error": "On compounds with a large volume per atom in our tests, it missed measured formation enthalpies by 0.06 eV per atom and volumes by 1.7% on average. Its competing phases and elements may have used any of our builds. Put on one zero, their energies agreed within 0.13 meV per atom in nine of ten, but about one magnetic run in fifty ended in another state."}}, "run_times": {"relaxation_and_ground_state": ["The learned potential PET-MAD, first guess at the structure, which DFT may not use (10 atoms): 13 s on 4 vCPUs (AMD EPYC).", "r²SCAN+rVV10 single point, 2 runs (10 atoms): 12 s (36 k-points, spin-polarised) and 16 s (96 k-points, light settings) on 4 vCPUs (AMD EPYC).", "r²SCAN+rVV10 single point, 2 runs (10 atoms): 12 s (96 k-points, spin-polarised, light settings) and 13 s (280 k-points) on 16 vCPUs (AMD EPYC).", "r²SCAN+rVV10 relaxation (10 atoms, 120 k-points, 8 steps): 20 s on 16 vCPUs (AMD EPYC).", "r²SCAN+rVV10 single point with band energies (10 atoms, 144 k-points, bands at 234 k-points): 15 s on 16 vCPUs (AMD EPYC).", "r²SCAN+rVV10 single point with density of states (10 atoms, 72 k-points, 576-point k-mesh for the density of states): 11 s on 16 vCPUs (AMD EPYC).", "r²SCAN+rVV10+SOC single point with density of states (10 atoms, 72 k-points, 576-point k-mesh for the density of states): 49 s on 16 vCPUs (AMD EPYC).", "Together these used 35 vCPU-minutes."]}}